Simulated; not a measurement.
{"formula": "C9H7BrN2O4", "space_group": "P2_1", "property": "effective masses", "method": {"name": "r²SCAN+rVV10 without spin–orbit coupling or phonons, as the bare bands' conductivity masses, averaged over each edge's carriers at 300 K", "program": "The DFT code and BoltzTraP2 26.3.1"}, "notes": ["A carrier's mass is the harmonic mean over directions.", "The distance to the next band is the least at one k-point, among the states within 0.1 eV of the edge.", "A density-of-states mass gives the effective density of states at 300 K, and can lie under the conductivity mass where a band isn't parabolic.", "Values are capped at 50 mₑ. A heavier mass is only rough, and the interpolation's noise can make it far too light.", "Coordinates of k are in the reciprocal axes of the conventional cell.", "The remaining notes are on the crystal's structure and ground state.", "In a crystal of molecules, the gap in r²SCAN+rVV10 was typically 35 to 45% narrower than by G₀W₀ in our tests."], "values": {"electron_mass_mₑ": 26, "electron_masses_by_direction_mₑ": {"along b": 9.7, "at 5° from a": "over 50", "at 5° from the normal to the ab plane": "over 50"}, "electron_density_of_states_mass_mₑ": 13, "effective_density_of_conduction_states_at_300_K_per_cm3": 1.1e+21, "conduction_bottom_at": "zone-boundary point k = (0, 0, 0.5)", "distance_to_the_next_conduction_band_eV": 0.0, "hole_mass_mₑ": 4.2, "hole_masses_by_direction_mₑ": {"along a": 2.3, "along b": 3.7, "along c": "over 50"}, "hole_density_of_states_mass_mₑ": 4.3, "effective_density_of_valence_states_at_300_K_per_cm3": 2.2e+20, "valence_top_at": "zone-boundary point k = (0.5, 0, 0)", "distance_to_the_next_valence_band_eV": 0.29}, "structure": {"cell": {"a": 7.343, "b": 6.267, "c": 10.592, "beta": 89}, "sites": [["C", "2a", 0.0937, 0, 0.1243], ["C", "2a", 0.1419, 0.8877, 0.3252], ["C", "2a", 0.1483, 0.7627, 0.4327], ["C", "2a", 0.1741, 0.1916, 0.1967], ["C", "2a", 0.2084, 0.0965, 0.3239], ["C", "2a", 0.2233, 0.8521, 0.541], ["C", "2a", 0.2891, 0.0599, 0.5383], ["C", "2a", 0.2849, 0.1852, 0.4296], ["C", "2a", 0.3394, 0.2855, 0.1277], ["H", "2a", -0.0083, 0.3731, 0.1199], ["H", "2a", 0.0245, 0.6908, 0.1831], ["H", "2a", 0.0948, 0.6016, 0.4341], ["H", "2a", 0.226, 0.7613, 0.6279], ["H", "2a", 0.3049, 0.3203, 0.0298], ["H", "2a", 0.3374, 0.3469, 0.4295], ["H", "2a", 0.3892, 0.4287, 0.174], ["O", "2a", 0.0489, 0.0105, 0.014], ["O", "2a", 0.0383, 0.3512, 0.2057], ["O", "2a", 0.3515, 0.6955, 0.8674], ["O", "2a", 0.4529, 0.9423, 0.1041], ["N", "2a", 0.0738, 0.8362, 0.2063], ["N", "2a", 0.4937, 0.1304, 0.1212], ["Br", "2a", 0.3758, 0.1886, 0.6883]], "relaxed_in": "r²SCAN+rVV10", "starting_structure": "a measured one from the Crystallography Open Database"}, "ground_state": {"method": "r²SCAN+rVV10", "program": "dft", "energy_above_hull_meV_per_atom": 386, "magnetic_order": "none"}, "notes_on_the_results": {"notes": ["Electrons, whose edge lies at the zone-boundary point k = (0, 0, 0.5): 9.68 mₑ along b, 120 at 5° from a and 460 at 5° from the normal to the ab plane, with a harmonic mean of 26.4. Their density-of-states mass, with all bands and valleys, is 12.5 mₑ. At the edge's own wavevector, the next band lies 0.18 eV higher. Among the states within 0.1 eV of the edge, that vertical distance falls to zero.", "Holes, whose edge lies at the zone-boundary point k = (0.5, 0, 0): 2.29 mₑ along a, 3.67 along b and 87 along c, with a harmonic mean of 4.16. Their density-of-states mass, with all bands and valleys, is 4.29 mₑ. At the edge's own wavevector, the next band lies 0.52 eV lower. Among the states within 0.1 eV of the edge, that vertical distance falls to about 0.29 eV.", "The remaining notes are on the crystal's structure and ground state.", "Its volume ends 7% smaller than in the measured structure from which it began. The calculation leaves out thermal and zero-point expansion."], "on_the_method": {"known_error": "We have no test on crystals of molecules or on bands as narrow as its electrons' and holes', whose masses depend strongly on the functional, and whose real carriers often hop as small polarons."}}, "run_times": {"this_property": ["r²SCAN+rVV10 single point with band energies, 5 runs (46 atoms, 18 k-points): from 26 s (bands at 39 k-points) to 1.9 min (bands at 244 k-points) on 16 vCPUs (Intel Xeon), summing to 6.5 min.", "BoltzTraP2, band interpolation and Boltzmann transport (46 atoms, 4 bands, 372 irreducible k-points): 3 s on 4 vCPUs (AMD EPYC).", "Together these used 1.7 vCPU-hours."]}}